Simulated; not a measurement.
{"formula": "BaCaCo2F8", "space_group": "P-1", "property": "surface energy and band edges", "of": {"face": "(0 1 2)", "termination": "F, with 2 F at 0.28 Å beneath it as cut"}, "method": {"name": "r²SCAN+U (U = 2.3 eV on Co) on a slab", "program": "dft"}, "notes": ["The cut breaks 3.9 Ba–F (2.65 Å), 3.9 Ca–F (2.35 Å) and 3.9 Co–F (2.07 Å) bonds per nm², for the two new faces together.", "In the slab's middle, the orbitals that have a U started from the crystal's own filling. Near its faces they went on from a thinner slab's, which had started from that too. The free atoms were slightly shaken. The outer ions' other fillings weren't searched, and one may lie lower.", "The slab is bare and stoichiometric. A learned potential (PET-OMat) chose its cut and starting positions, from which r²SCAN+U relaxed it, with its middle held.", "The remaining notes are on the crystal's structure and ground state.", "In our tests on five chlorides and bromides, the gap in r²SCAN with a U was up to 1.5 eV too narrow. We have tested no fluoride, whose gap may be several eV too narrow.", "r²SCAN+U can choose the wrong magnetic order, or give one to a crystal that really has none."], "caution": "Some of these results are doubtful; see the notes after them.", "values": {"surface_energy_J_per_m2": null, "ionisation_energy_eV": null, "electron_affinity_eV": null}, "structure": {"cell": {"a": 4.018, "b": 5.278, "c": 8.448, "alpha": 84.27, "beta": 89.78, "gamma": 82.49}, "sites": [["Ba", "1a", 0, 0, 0], ["Ca", "1b", 0, 0, 0.5], ["Co", "2i", 0.4321, 0.4559, 0.6911], ["F", "2i", 0.0641, 0.701, 0.3106], ["F", "2i", 0.121, 0.7631, 0.7399], ["F", "2i", 0.4461, 0.2611, 0.4898], ["F", "2i", 0.447, 0.2822, 0.9082]], "relaxed_in": "r²SCAN+U (U = 2.3 eV on Co)", "starting_structure": "a calculated one from the Alexandria database", "slab": {"atoms": 144, "thickness_A": 20.7, "surface_cell": {"a": 8.04, "b": 12.85, "gamma": 96.0}}}, "ground_state": {"method": "r²SCAN+U", "program": "dft", "energy_above_hull_meV_per_atom": 82, "magnetic_order": "antiferromagnetic"}, "notes_on_the_results": {"notes": ["The slab, or the cell that it's set against, may not have kept the crystal's state of spins and orbitals. More than 3.5 Å below the face, neighbouring atoms move 0.8 Å against each other as the slab relaxes, so it may no longer be a piece of this crystal. So its figures are unreliable, and none is given as a value."], "on_the_method": {"known_error": "None applies, since it gives no value."}}, "run_times": {"this_property": ["The learned potential PET-OMat, first guess at the structure, which DFT may not use (24 atoms): 13 s on 4 vCPUs (AMD EPYC).", "The learned potential PET-OMat, screening and relaxations of candidate slabs, 4 runs: from 94 s (at most 96 atoms, 1 face) to 11 min (at most 96 atoms, 12 faces) on 16 vCPUs, summing to 20 min.", "r²SCAN+U relaxation in a fixed cell, 10 runs (spin-polarised): from 50 s (24 atoms, 42 k-points, 5 steps) to 19 min (144 atoms, 4 k-points, cell with vacuum, 12 steps) on 16 vCPUs (Intel Xeon), summing to 67 min.", "r²SCAN+U single point, 11 runs (spin-polarised): from 16 s (24 atoms, 36 k-points) to 7.6 min (144 atoms, 6 k-points, cell with vacuum) on 16 vCPUs (Intel Xeon), summing to 26 min.", "r²SCAN+U single point with band energies, 5 runs (spin-polarised): from 10 s (24 atoms, 24 k-points, bands at 1 k-point) to 21 min (144 atoms, 6 k-points, bands at 17 k-points, cell with vacuum) on 16 vCPUs (Intel Xeon), summing to 43 min.", "HSE06 single point with band energies (24 atoms, 18 k-points, bands at 3 k-points, spin-polarised): 98 s on 16 vCPUs (Intel Xeon).", "HSE06 single point (48 atoms, 4 k-points, spin-polarised, cell with vacuum): 80 min on 16 vCPUs (Intel Xeon).", "Together these used 63 vCPU-hours.", "These runs were for 4 cuts of its faces together."]}}